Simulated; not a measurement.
{"formula": "Sr8As5S", "space_group": "I-4", "property": "relaxed structure and formation energy", "method": {"name": "r²SCAN+rVV10", "program": "dft"}, "notes": ["A learned potential took the relaxation's first steps, and DFT finished it. No distortion of lower symmetry was looked for, except any that an order of spins or orbitals brings, so the crystal may be unstable against one.", "The hull is built from a list of measured and predicted phases of these elements, in the same method. Most of those were relaxed by a learned potential and then loosely by DFT, which in a few left the potential's cell as it was.", "The states at the Fermi level are averaged over about 0.1 eV.", "A label such as Sr1 counts that element's sites, in the structure's order.", "The formation energy is relative to fcc Sr (ferromagnetic in r²SCAN+rVV10, unlike the real metal; the moments lower that metal by about 8 meV per Sr atom), grey As and orthorhombic S₈.", "Our list of phases has no other structure of this formula, so none was compared."], "structure": {"cell": {"a": 9.349, "c": 9.382}, "sites": [["Sr", "8g", 0.0669, 0.1843, 0.3039], ["Sr", "8g", 0.0716, 0.3192, 0.9409], ["As", "2a", 0, 0, 0], ["As", "8g", 0.1277, 0.2508, 0.6225], ["S", "2c", 0, 0.5, 0.25]], "relaxed_in": "r²SCAN+rVV10", "before_relaxation": {"source": "a guess, made by putting other elements into another crystal's structure, and relaxing or resizing it with learned potentials", "space_group": "I-4", "cell": {"a": 9.404, "c": 9.454}, "sites": [["Sr", "8g", 0.0649, 0.185, 0.3048], ["Sr", "8g", 0.0709, 0.3163, 0.9372], ["As", "2a", 0, 0, 0], ["As", "8g", 0.1283, 0.2511, 0.6217], ["S", "2c", 0, 0.5, 0.25]]}}, "values": {"formation_energy_eV_per_atom": -1.501, "energy_above_hull_meV_per_atom": 22, "cohesive_energy_eV_per_atom": 3.93, "band_gap_eV": 0.0, "states_at_fermi_level_per_eV_per_atom": 0.56, "unenhanced_sommerfeld_coefficient_mJ_per_K2_per_mol_of_atoms": 1.32, "density_g_per_cm3": 4.49, "volume_Å3_per_atom": 29.29, "magnetic_order": "none", "dimensions_of_bonding": 3, "is_polar": false, "nearest_neighbours_Å": {"Sr–S": 3.06, "Sr–As": 3.1}, "neighbours": {"Sr1": "1 S at 3.06 Å and 5 As at 3.10 to 3.46 Å [SrSAs₅ octahedron, uneven bonds, angles 80 to 108°]", "Sr2": "5 As at 3.10 to 3.38 Å and 1 S at 3.42 Å [SrAs₅S octahedron, angles 80 to 108°]", "As1": "8 Sr (4 at 3.11 and 4 at 3.39 Å)", "As2": "8 Sr at 3.10 to 3.46 Å", "S": "8 Sr (4 at 3.06 and 4 at 3.42 Å)"}, "shortest_distances_of_other_pairs_Å": {"Sr–Sr": 3.62}, "lowest_mixture_of_other_formulas": [{"formula": "Sr4As3", "space_group": "Pbam", "share_of_atoms": 0.5, "formation_energy_eV_per_atom": -1.366, "structure_is_from": "the Materials Project"}, {"formula": "Sr3As2", "space_group": "Pnma", "share_of_atoms": 0.357, "formation_energy_eV_per_atom": -1.357, "structure_is_by_analogy": true}, {"formula": "SrS", "space_group": "Fm-3m", "share_of_atoms": 0.143, "formation_energy_eV_per_atom": -2.489, "structure_is_from": "the Materials Project"}], "energy_above_that_mixture_meV_per_atom": 22}, "notes_on_the_results": {"notes": ["Through its 5 As and 1 S, each Sr shares faces with 5 Sr, edges with 6 Sr, and corners with 15 Sr (Sr–As/S–Sr 131 to 161°).", "The relaxed crystal is itself among the listed phases, one built by analogy with a form of Ca₈As₅S.", "No moments survive from a start with parallel spins.", "Its Fermi level lies about 0.4 eV below a gap of about 1.9 eV, with 1 hole between them for every 14 atoms."], "on_the_method": {"known_error": "On compounds with a large volume per atom in our tests, it missed measured formation enthalpies by 0.06 eV per atom and volumes by 1.7% on average. Its competing phases and elements may have used any of our builds. Put on one zero, their energies agreed within 0.13 meV per atom in nine of ten, but about one magnetic run in fifty ended in another state."}}, "run_times": {"relaxation_and_ground_state": ["The learned potential PET-MAD, first guess at the structure, which DFT may not use (14 atoms): 13 s on 4 vCPUs (Intel Xeon).", "r²SCAN+rVV10 single point, 2 runs (14 atoms): 19 s (96 k-points, light settings) and 26 s (3×3×3 k-mesh, spin-polarised) on 4 vCPUs.", "r²SCAN+rVV10 single point, 2 runs (14 atoms): 13 s (6×6×6 k-mesh) and 13 s (96 k-points, spin-polarised, light settings) on 16 vCPUs (AMD EPYC).", "r²SCAN+rVV10 relaxation (14 atoms, 96 k-points, 5 steps): 16 s on 16 vCPUs (AMD EPYC).", "r²SCAN+rVV10 single point with band energies (14 atoms, 108 k-points, bands at 89 k-points): 27 s on 16 vCPUs (AMD EPYC).", "Together these used 22 vCPU-minutes."]}}